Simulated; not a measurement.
{"formula": "CaBi3O(PO4)3", "space_group": "P2_1/m", "property": "Bader charges", "method": {"name": "r²SCAN, with Bader's analysis of the density", "program": "our DFT code", "known_error": "In our tests on over 100 crystals, our DFT code's and VASP's mean charges of an element differed by 0.01 e in the median, and by about 0.3 e at most, in perchlorates, where our DFT code's match a calculation with all the electrons."}, "notes": ["Sites are numbered by element in the order of the structure's list, and are given only where an element's atoms differ by 0.05 e or more.", "A Bader charge is not an oxidation state: in a salt it's usually smaller, and in an alloy it also counts how the atoms share the space.", "Our own script averages the atoms' charges, and gives any maximum of the density on a bond between two like atoms of a non-metal or metalloid to those atoms.", "The values leave out spin–orbit coupling.", "The remaining notes are on the crystal's structure and ground state.", "With spin–orbit coupling a gap in r²SCAN is usually too narrow, so it needn't be nearer the real one than the gap without."], "caution": "The crystal's structure or ground state is in some doubt; see the notes after the results.", "values": {"mean_charges_e": {"Ca": 1.71, "Bi": 2.08, "P": 3.86, "O": -1.5}, "charges_of_unlike_sites_e": {"Bi1": 2.04, "Bi2": 2.04, "Bi3": 2.16, "O1": -1.53, "O2": -1.25, "O3": -1.52, "O4": -1.57, "O5": -1.47, "O6": -1.51, "O7": -1.5, "O8": -1.53, "O9": -1.52, "O10": -1.53}, "mean_basin_volumes_Å3": {"Ca": 13.1, "Bi": 19.0, "P": 2.9, "O": 16.3}}, "structure": {"cell": {"a": 7.223, "b": 7.052, "c": 11.511, "beta": 97.97}, "sites": [["Ca", "2e", 0.3587, 0.25, 0.8181], ["Bi", "2a", 0, 0, 0], ["Bi", "2e", 0.2756, 0.25, 0.2556], ["Bi", "2e", 0.7583, 0.25, 0.4382], ["P", "2e", 0.2659, 0.25, 0.5387], ["P", "2e", 0.6564, 0.25, 0.1136], ["P", "2e", 0.777, 0.25, 0.753], ["O", "2e", 0.0882, 0.25, 0.4463], ["O", "2e", 0.1677, 0.25, 0.0772], ["O", "2e", 0.4367, 0.25, 0.4693], ["O", "2e", 0.524, 0.25, 0.0015], ["O", "2e", 0.5631, 0.25, 0.2295], ["O", "2e", 0.8415, 0.25, 0.6316], ["O", "2e", 0.9554, 0.25, 0.8482], ["O", "4f", 0.2209, 0.5681, 0.8732], ["O", "4f", 0.2722, 0.0751, 0.6192], ["O", "4f", 0.3415, 0.5752, 0.2273]], "relaxed_in": "r²SCAN", "starting_structure": "a calculated one from the Materials Project"}, "ground_state": {"method": "r²SCAN", "program": "our DFT code", "energy_above_hull_meV_per_atom": 95, "magnetic_order": "none"}, "notes_on_the_results": {"notes": ["The remaining notes are on the crystal's structure and ground state.", "The crystal's relaxation moved far from the starting structure.", "The ground state's band edges weren't searched for again with spin–orbit coupling, so its gap with that may be too wide.", "Without spin–orbit coupling, a wide gap in r²SCAN of an oxide of Bi is typically within about 10% of the measured edge of absorption."]}, "run_times": {"this_property": ["Our DFT code, r²SCAN single point with Bader charges (40 atoms, 80 k-points): 39 s on 16 vCPUs (Intel Xeon)."]}}